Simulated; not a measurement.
{"formula": "Ba2AuAl7", "space_group": "P-4m2", "property": "Mössbauer parameters", "of": {"nucleus": "197Au"}, "method": {"name": "r²SCAN", "program": "dft", "known_error": "Those of linear gold(I) were 11 to 38% too small, and those of square-planar gold(III) up to 1.9 mm/s off, most of all where the measured one is near zero."}, "notes": ["Spin–orbit coupling is left out, which can move the gradients at and beside Au. In our tests it moved some heavy elements' by next to nothing, and Bi's in Bi₂Se₃ by over half.", "The line was fitted to shifts from −1.47 to +2.45 mm/s, so one outside that range may be further off."], "caution": "The crystal's structure or ground state is in some doubt; see the notes after the results.", "values": {"sites": {"Au": {"isomer_shift_mm_per_s": null, "quadrupole_splitting_mm_per_s": -1.07, "Vzz_1e21_V_per_m2": -10.1, "asymmetry": 0, "Vzz_axis": "along c"}}}, "structure": {"cell": {"a": 4.531, "c": 11.354}, "sites": [["Ba", "2g", 0, 0.5, 0.2501], ["Au", "1a", 0, 0, 0], ["Al", "1b", 0.5, 0.5, 0], ["Al", "1c", 0.5, 0.5, 0.5], ["Al", "1d", 0, 0, 0.5], ["Al", "2g", 0, 0.5, 0.6331], ["Al", "2g", 0, 0.5, 0.876]], "relaxed_in": "r²SCAN", "starting_structure": "a calculated one from the Alexandria database"}, "ground_state": {"method": "r²SCAN", "program": "dft", "energy_above_hull_meV_per_atom": 35, "magnetic_order": "none"}, "notes_on_the_results": {"notes": ["The parameters are for atoms at rest. Velocities are for the γ ray of 77.3 keV. The splitting has the sign of eQVzz, for the ground level's tabulated quadrupole moment Q of +547 mb (Stone, IAEA, INDC(NDS)-0833, 2021).", "At Au the isomer shift comes out as +3.67 mm/s.", "At Au, a coarser mesh of k-points changes the quadrupole splitting by 0.07 mm/s.", "By Löwdin's projections in the DFT code, Au's d orbitals hold 9.59 electrons, and dxy + dx²−y² − (dxz + dyz)/2 − dz² is 0.00, with z along the axis of Vzz. These counts move charge from anions to cations, so they compare only between sites with like neighbours, and to about 0.03 electron. A positive imbalance makes Vzz more positive, but uneven p orbitals, which aren't counted, often outweigh it.", "The isomer shift is against a source in Pt, from the density at the nucleus by a straight line that is fitted to the measured shifts of 12 sites. It misses those by nearly a fifth of their range, so the shift isn't given as a value.", "The remaining notes are on the crystal's structure and ground state.", "The crystal lies 35 meV per atom above another structure of this formula, one built by analogy with a form of La₂AuGa₇, in space group P4mm."]}, "run_times": {"this_property": ["r²SCAN single point with electric field gradients (10 atoms, 1,620 k-points): 48 s on 4 vCPUs (Intel Xeon).", "r²SCAN single point with electric field gradients on a coarser k-mesh as a check (10 atoms, 784 k-points): 85 s on 4 vCPUs (Intel Xeon).", "r²SCAN single point (10 atoms, 384 k-points): 19 s on 4 vCPUs (AMD EPYC).", "Together these used 10 vCPU-minutes."]}}